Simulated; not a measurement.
{"formula": "In2(O2)F6", "space_group": "Fmmm", "property": "band gap", "method": {"name": "HSE06, without phonons or spin–orbit coupling", "program": "dft", "known_error": "We have no test on such magnets, and in our tests on 44 magnetic insulators of 3d metals HSE06 missed the measured gap by 0.7 eV on average."}, "notes": ["The least direct gap is taken within one spin.", "HSE06 with spin–orbit coupling isn't set up here for magnets.", "Spin–orbit coupling, which is left out, may change this gap.", "Coordinates of k are in the reciprocal axes of the conventional cell.", "The remaining notes are on the crystal's structure and ground state.", "r²SCAN+rVV10 can choose the wrong magnetic order, or give one to a crystal that really has none."], "caution": "The crystal's structure or ground state is in some doubt; see the notes after the results.", "values": {"band_gap_eV": 4.23, "gap_type": "indirect", "valence_top_at": "zone-boundary point k = (0, 1, 1)", "conduction_bottom_at": "Γ", "least_direct_gap_eV": 4.28, "least_direct_gap_at": "Γ", "band_gap_with_spin_orbit_eV": null, "sizes_of_the_largest_moments_within_atomic_spheres_μB": {"O": 0.56}}, "structure": {"cell": {"a": 6.527, "b": 8.291, "c": 12.473}, "sites": [["In", "8f", 0.25, 0.25, 0.25], ["O", "8g", 0.0923, 0, 0], ["F", "8d", 0.25, 0, 0.25], ["F", "16m", 0, 0.2431, 0.3545]], "relaxed_in": "r²SCAN+rVV10", "starting_structure": "a calculated one from the Alexandria database"}, "ground_state": {"method": "r²SCAN+rVV10", "program": "dft", "energy_above_hull_meV_per_atom": 91, "band_gap_eV": 2.76, "magnetic_order": "ferromagnetic", "kind_of_order_is_decided_in_this_method": false}, "notes_on_the_results": {"notes": ["Both edges belong to the majority spin.", "The remaining notes are on the crystal's structure and ground state.", "The magnetic order is undecided, since the lowest states are too close to rank with confidence."]}, "run_times": {"this_property": ["HSE06 single point with band energies (10 atoms, 45 k-points, bands at 4 k-points, spin-polarised): 23 s on 16 vCPUs (AMD EPYC)."]}}